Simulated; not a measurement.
{"formula": "Ca2Al3O5(OH)3", "space_group": "Cmce", "property": "band gap", "method": {"name": "HSE06, without phonons or spin–orbit coupling, but for the values that name the coupling", "program": "dft"}, "notes": ["Coordinates of k are in the reciprocal axes of the conventional cell."], "values": {"band_gap_eV": 6.34, "gap_type": "indirect", "valence_top_at": "zone-boundary point k = (1, 0, 0)", "conduction_bottom_at": "Γ", "least_direct_gap_eV": 6.43, "least_direct_gap_at": "Γ", "band_gap_with_spin_orbit_eV": 6.34}, "structure": {"cell": {"a": 12.811, "b": 8.846, "c": 12.391}, "sites": [["Ca", "8d", 0.1417, 0, 0], ["Ca", "8f", 0, 0.2135, 0.3499], ["Al", "8e", 0.25, 0.1125, 0.25], ["Al", "16g", 0.1228, 0.1355, 0.6295], ["O", "8f", 0, 0.0334, 0.8888], ["O", "8f", 0, 0.0514, 0.6458], ["O", "16g", 0.1301, 0.2228, 0.4982], ["O", "16g", 0.1382, 0.2217, 0.225], ["O", "16g", 0.221, 0.0046, 0.3668], ["H", "8f", 0, 0.0131, 0.1813], ["H", "16g", 0.1729, 0.1582, 0.4514]], "relaxed_in": "r²SCAN", "starting_structure": "a calculated one from the Materials Project"}, "ground_state": {"method": "r²SCAN", "program": "dft", "energy_above_hull_meV_per_atom": 0, "band_gap_eV": 5.27, "magnetic_order": "none"}, "notes_on_the_results": {"notes": ["Spin–orbit coupling doesn't change the gap in r²SCAN on this structure, and so is taken not to change HSE06's."], "on_the_method": {"known_error": "In our tests on 19 crystals other than halides to which it gave over 6 eV, HSE06 missed the measured gap, mostly an edge of absorption, by 0.65 eV on average, and was usually too narrow."}}, "run_times": {"this_property": ["HSE06 single point with band energies (64 atoms, 16 k-points, bands at 3 k-points): 48 s on 32 vCPUs (AMD EPYC).", "r²SCAN+SOC single point with band energies (64 atoms, 18 k-points, with a search for the band edges over many further k-points): 48 s on 16 vCPUs (AMD EPYC).", "Together these used 38 vCPU-minutes.", "Of these, the runs added for a study of the band edges with spin–orbit coupling (methods run: r²SCAN+SOC) used 13 vCPU-minutes.", "A calculation may also rest on runs that weren't added for it."]}}